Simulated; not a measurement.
{"formula": "Ca2V2O7", "space_group": "C2/m", "property": "point defect", "of": {"defect": "F on O's site", "site": ["O", "4i", 0.3864, 0, 0.7123]}, "method": {"name": "r²SCAN supercell at one k-point, searched from several starting structures in PBEsol, corrected for its size, and set against HSE06's band edges", "program": "VASP 6.6.1, with our DFT code for the band edges and the permittivity, and pydefect 0.10.1 for the correction"}, "notes": ["Only the nearest neighbours are listed, so longer bonds may be left out. In such a compound of V, HSE06's gap may be too wide as well as too narrow, and the levels' depths err with it. The edges' error also passes into the formation energies of charged states, and of those with a shallow or localised carrier.", "The remaining notes are on the crystal's structure and ground state.", "In our tests on thirteen oxides of pentavalent V, the gap in r²SCAN was from 13% narrower than the measured one to 30% wider, and more often wider."], "caution": "Some of these results are doubtful; see the notes after them.", "structure": {"cell": {"a": 7.221, "b": 9.262, "c": 4.951, "beta": 102.31}, "sites": [["Ca", "4g", 0, 0.3054, 0], ["V", "4i", 0.225, 0, 0.4105], ["O", "2c", 0, 0, 0.5], ["O", "4i", 0.3864, 0, 0.7123], ["O", "8j", 0.2408, 0.1503, 0.2227]], "relaxed_in": "r²SCAN", "starting_structure": "a calculated one from the Alexandria database"}, "values": {"host_band_gap_eV": 4.78, "stable_charges": [1, 0], "further_charges_may_be_stable": true, "transition_levels": [{"charges": "+1/0", "above_valence_band_eV": 3.1, "below_conduction_band_eV": 1.68}], "formation_energy_with_fermi_level_at_valence_band_top_eV": {"+1": -2.21, "0": 0.89}, "formation_energy_with_fermi_level_in_mid_gap_eV": 0.18, "growth_for_these_energies": {"favours_the_defect": "most", "chemical_potentials_from_elements_at_0_K_eV": {"F": -3.81, "O": -2.36}, "in_equilibrium_with": ["solid CaF₂ from the Materials Project", "solid V₄O₇ from the Materials Project", "solid Ca₅V₃O₁₂F from the Materials Project"]}, "unpaired_electrons": {"+1": 0, "0": 1}, "capture_of_a_carrier": {"charge_before": 0, "captures": "hole", "zero_phonon_line_eV": 3.1, "relaxation_energy_eV": 0.96, "mean_phonon_energy_meV": 89, "huang_rhys_factor": 10.9, "classical_barrier_to_nonradiative_capture_eV": 1.18, "emission_peak_if_radiative_eV": 2.13, "emission_width_at_300_K_eV": 0.71}}, "ground_state": {"method": "r²SCAN", "program": "our DFT code", "energy_above_hull_meV_per_atom": 0, "magnetic_order": "none"}, "notes_on_the_results": {"notes": ["Charges from +1 to −1 were calculated, in a supercell of 66 atoms whose images lie 9.9 Å apart. There, at one mean-value k-point, away from Γ, VASP relaxed eleven defect structures with PBEsol, and then, with r²SCAN, the best at each charge that the defect held. A relaxation stops, often at its first step in the second functional, once it is predicted to gain under 4 meV more in the first or 8 meV in the second, and that gain is counted. One that runs out of steps may have up to 50 meV left. The size correction (after Kumagai and Oba) uses a static permittivity of 8.1 to 10.2 by axis. Of three sites it is on the one that is lowest at a charge of +1, by 0.03 and 0.17 eV in PBEsol. Its other charges were started only there, and on another site its levels may differ.", "Aligned by the mean electrostatic potential, HSE06's valence-band top lies 0.68 eV below r²SCAN's, and its conduction-band bottom 0.53 eV above r²SCAN's, whose gap is 3.57 eV with the supercell's settings. Unless it is said below, a deep level stays put while those edges move, so its depth changes by that edge's shift.", "At a charge of +1, it has 1 V at 1.86 Å and 2 Ca at 2.39 Å, where O had 1 V at 1.69 Å and 2 Ca at 2.34 Å. At a charge of 0, with one unpaired electron and 81% of the atoms' spin on one V, it has 1 V at 1.92 Å and 2 Ca at 2.32 Å, where O had 1 V at 1.69 Å and 2 Ca at 2.34 Å. At a charge of −1, it has 1 V at 1.92 Å and 2 Ca at 2.32 Å, where O had 1 V at 1.69 Å and 2 Ca at 2.34 Å.", "At a charge of 0 the defect can capture a hole from the valence-band top, which frees 3.10 eV. The atoms then move, by 1.5 amu^½ Å in mass-weighted distance, and give 0.96 eV to phonons, so the emission peaks at 2.13 eV. Of that relaxation, 0.32 eV is the correction for the cell's size, mostly for the ions' polarisation beyond it. The motion and its forces are only those within the cell. By the forces that set off that motion, the phonons' mean energy is 89 meV, and so the Huang–Rhys factor is 11. That makes the band 0.69 eV wide at half its height in the cold, and 0.71 eV at 300 K. The two states' parabolas cross 1.2 eV up, which is the classical barrier to capture without light. Any error in HSE06's gap passes into these energies. Stiff modes rule the phonons' mean energy, so the Huang–Rhys factor is a lower bound. The hole is taken from its band's edge, though by this method it first traps itself in this crystal, by 0.69 eV, which would lower the zero-phonon line by as much. In our tests in GaN, this method's emission peaks were 0.15 to 0.9 eV too low.", "At a charge of −1, but for the move of the conduction-band bottom to HSE06's, electrons are bound hardly more deeply than in the perfect crystal, if at all, and may lie on the host. So that charge isn't counted. Whether a charge more negative than 0 is stable isn't known, since that turns on an energy that this method can't give.", "These numbers aren't settled, and are only for information. With the Fermi level at the valence-band top, the formation energy came out at 5.60 eV at a charge of −1. Counted from the valence-band top, the runs put the level (0/−1) at 4.71 eV.", "F₂ and O₂ are taken as no richer than at 1000 K and 1 bar, and all else is at 0 K. With the Fermi level less than 2.21 eV above the valence-band top its energy is below zero, so it would form until it had pushed the Fermi level back."], "on_the_method": {"known_error": "Twenty donors' levels were 0.15 eV from measured ones on average, but the seven deeper than 0.1 eV were 0.4 off and the worst 1.4; formation energies were 0.5 eV off for Schottky and Frenkel pairs, nearly all in halides, and a like calculation of neutral oxygen vacancies was 0.8 eV off."}}, "run_times": {"this_property": ["Our DFT code, r²SCAN single point (11 atoms, 60 k-points): 8 s on 4 vCPUs (AMD EPYC).", "Our DFT code, HSE06 single point with band energies (11 atoms, 36 k-points, bands at 4 k-points): 43 s on 16 vCPUs (AMD EPYC).", "Our DFT code, r²SCAN single point with band energies (11 atoms, 135 k-points, bands at 4 k-points): 10 s on 4 vCPUs (AMD EPYC).", "Our DFT code, r²SCAN DFPT Γ-point phonons, permittivity and Born charges with their ground state (11 atoms, 60 k-points, further k-points of its own for the field's response): 19 s on 16 vCPUs (AMD EPYC).", "pydefect, finite-size charge corrections, 13 runs: 2 to 5 s each on 4 vCPUs (Intel Xeon), summing to 32 s.", "Its runs, timed or not, include those on the perfect crystal, and any on an element, but not those behind its hull of competing phases."]}}